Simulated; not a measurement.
{"formula": "Mn7F16", "space_group": "R-3", "property": "altermagnetism and spin splitting", "method": {"name": "r²SCAN+U (U = 1.7 eV on Mn)", "program": "dft", "known_error": "Its classing of a given order agreed with a second analysis for all 137 antiferromagnets in our tests, so it is as sure as the calculated order and structure."}, "notes": ["The remaining notes are on the crystal's structure and ground state.", "In our tests on five chlorides and bromides, the gap in r²SCAN with a U was up to 1.5 eV too narrow. We have tested no fluoride, whose gap may be several eV too narrow.", "r²SCAN+U can choose the wrong magnetic order, or give one to a crystal that really has none."], "structure": {"cell": {"a": 6.472, "c": 25.952}, "sites": [["Mn", "3a", 0, 0, 0], ["Mn", "18f", 0.0033, 0.3665, 0.887], ["F", "6c", 0, 0, 0.2366], ["F", "6c", 0, 0, 0.4289], ["F", "18f", 0.0173, 0.2798, 0.1379], ["F", "18f", 0.009, 0.2365, 0.9582]], "relaxed_in": "r²SCAN+U (U = 1.7 eV on Mn)", "starting_structure": "a calculated one from the Materials Project"}, "values": {"is_altermagnet": false, "largest_spin_moment_within_a_sphere_μB": 4.16}, "ground_state": {"method": "r²SCAN+U", "program": "dft", "energy_above_hull_meV_per_atom": 30, "magnetic_order": "antiferromagnetic"}, "notes_on_the_results": {"notes": ["In the calculated order, spins are opposed in 2/3 of the Mn2–Mn2 pairs at 3.48 Å and in 2/3 at 3.54 Å. An element's sites are numbered as they come in the structure. The real crystal's pattern can be another.", "It isn't an altermagnet, since a translation takes one spin's atoms to the other's, which makes the two spins' bands the same at every k-point. None of the orders that were searched is one."]}}